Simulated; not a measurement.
{"formula": "Eu2CdAs2", "space_group": "Cmc2_1", "property": "Bader charges", "method": {"name": "r²SCAN+rVV10, with Bader's analysis of the density", "program": "our DFT code", "known_error": "In our tests on over 100 crystals, our DFT code's and VASP's mean charges of an element differed by 0.01 e in the median, and by about 0.3 e at most, in perchlorates, where our DFT code's match a calculation with all the electrons."}, "notes": ["Sites are numbered by element in the order of the structure's list, and are given only where an element's atoms differ by 0.05 e or more.", "A Bader charge is not an oxidation state: in a salt it's usually smaller, and in an alloy it also counts how the atoms share the space.", "Our own script averages the atoms' charges, and gives any maximum of the density on a bond between two like atoms of a non-metal or metalloid to those atoms.", "Electrons between the atoms, as in an electride, count as an atom's unless the density has a maximum there.", "The remaining notes are on the crystal's structure and ground state.", "r²SCAN can make the volume of a compound of divalent Eu 5% too small."], "caution": "The crystal's structure or ground state is in some doubt; see the notes after the results.", "structure": {"cell": {"a": 4.386, "b": 16.641, "c": 7.298}, "sites": [["Eu", "4a", 0, 0.0332, 0], ["Eu", "4a", 0, 0.2008, 0.341], ["Cd", "4a", 0, 0.4016, 0.1616], ["As", "4a", 0, 0.1787, 0.7628], ["As", "4a", 0, 0.4361, 0.7906]], "relaxed_in": "r²SCAN+rVV10", "starting_structure": "a measured one from the Crystallography Open Database"}, "values": {"mean_charges_e": {"Eu": 1.33, "Cd": 0.24, "As": -1.44}, "charges_of_unlike_sites_e": {"Eu1": 1.29, "Eu2": 1.36, "As1": -1.4, "As2": -1.49}, "mean_basin_volumes_Å3": {"Eu": 21.7, "Cd": 21.7, "As": 34.0}}, "ground_state": {"method": "r²SCAN+rVV10", "program": "our DFT code", "energy_above_hull_meV_per_atom": 0, "magnetic_order": "ferromagnetic"}, "notes_on_the_results": {"notes": ["The remaining notes are on the crystal's structure and ground state.", "Its volume ends 5% smaller than in the measured structure from which it began, which is beyond the usual error.", "r²SCAN puts europium's filled 4f states too high, which often closes a gap, and then makes its magnetic order unreliable. In that functional the crystal's electrons nearly fill whole bands, so the real one may well be a semiconductor.", "r²SCAN+rVV10 can choose the wrong magnetic order in a metal."]}, "run_times": {"this_property": ["Our DFT code, r²SCAN+rVV10 single point with Bader charges (10 atoms, 400 k-points, spin-polarised): 2.1 min on 16 vCPUs (AMD EPYC)."]}}